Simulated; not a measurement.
{"series": "Crystals of M(C8H20N3)Cl2 (C8H20N3 is CN(C)CC[N-]CCN(C)C)", "what_changes": "the metal M, or the crystal's form", "about": "These values are gathered from the members' own records, and the series may have further members that aren't given here. A pair of members is compared in the methods that have both. The methods disagree on it if two put it in opposite orders, each by more than any stated margin, and it's otherwise too close to tell if one is within that margin. Signs are counted likewise. A percentage is null where the mean size is within the margin. Agreement between methods doesn't show that they're right.", "quantities": [{"quantity": "the static energy of sublimation, in kJ/mol", "methods_and_checks": ["Plane-wave PAW DFT in VASP 6.6.1, at 520 eV, without spin–orbit coupling. rev-vdW-DF2 relaxed the crystal, with its cell and in its starting symmetry unless a mode at Γ proved clearly unstable, and the free molecule. r²SCAN-D4, r²SCAN+rVV10 and, in all but the dearest crystals, PBE0-D4 are single points on those structures. The compound is taken to stay this crystal and to evaporate whole: melting, other crystal forms, the loss of a ligand and decomposition weren't calculated, so a value doesn't show that it can be sublimed. In a check against measurements, rev-vdW-DF2 met our marks for enthalpies and temperatures, but missed our mark for changes between like compounds. They're mostly halides, carbonyls, cyclopentadienyls and β-diketonates, with no amide or alkoxide. Some vibrations, single points and gases' shapes were redone after its first scores. On 69 measured crystals the enthalpy's mean error was 13% in rev-vdW-DF2, 13% in r²SCAN-D4, 19% in r²SCAN+rVV10 and 11% in PBE0-D4, with biases of +8%, +3%, +17% and +3%. Part of that is the measurements', as two of one compound differ by 13% on average, in the 39 that have several. In rev-vdW-DF2 the change between 92 like pairs was off by 14 kJ/mol (81% of its mean size), with the right sign in 40 of the 53 changes of 10 kJ/mol or more. On 29, the kelvins at which a measured pressure is reached were off by 8%, 12%, 8% and 12%, in that order of methods, and the pressures by a mean 1.0, 1.6, 1.0 and 1.7 powers of ten. For the 16 metal-organics, hypothetical packings included, log10 of the calculated pressure over the measured one averaged +1.2, +1.9, +0.1 and +2.4, and 9 M(acac)3's entropies of sublimation were 12 to 20% too high, which r²SCAN+rVV10's high enthalpies offset. Hypothetical packings were off by 24% in 25 enthalpies and 15% in 6 temperatures, in rev-vdW-DF2. The worst temperature, ZrBr4's, was off by -44%."], "members": [{"member": "Al(C8H20N3)Cl2 in P2_1/c, hypothetical, packed as its analogue in COD 7007542", "rev-vdW-DF2": 104.8, "r²SCAN-D4": 94.0, "r²SCAN+rVV10": 107.2, "PBE0-D4": 89.9}, {"member": "Ga(C8H20N3)Cl2 in P2_1/c, COD 7007542", "rev-vdW-DF2": 104.8, "r²SCAN-D4": 97.1, "r²SCAN+rVV10": 109.0, "PBE0-D4": 93.5}], "agreement": {"margin": 2.0, "all methods": {"on_each_member's_sign": {"agree": 2, "disagree": 0}, "on_each_pair's_order": {"agree": 0, "disagree": 0, "too_close_to_tell": 1}}, "r²SCAN-D4 against rev-vdW-DF2": {"on_each_member's_sign": {"agree": 2, "disagree": 0}, "on_each_pair's_order": {"agree": 0, "disagree": 0, "too_close_to_tell": 1}, "mean_difference": -9.25, "mean_absolute_difference_as_percent_of_the_mean_size": 8.8, "mean_absolute_difference_in_changes_between_members_as_percent_of_their_mean_size": null}, "r²SCAN+rVV10 against rev-vdW-DF2": {"on_each_member's_sign": {"agree": 2, "disagree": 0}, "on_each_pair's_order": {"agree": 0, "disagree": 0, "too_close_to_tell": 1}, "mean_difference": 3.3, "mean_absolute_difference_as_percent_of_the_mean_size": 3.1, "mean_absolute_difference_in_changes_between_members_as_percent_of_their_mean_size": null}, "PBE0-D4 against rev-vdW-DF2": {"on_each_member's_sign": {"agree": 2, "disagree": 0}, "on_each_pair's_order": {"agree": 0, "disagree": 0, "too_close_to_tell": 1}, "mean_difference": -13.1, "mean_absolute_difference_as_percent_of_the_mean_size": 12.5, "mean_absolute_difference_in_changes_between_members_as_percent_of_their_mean_size": null}}}]}